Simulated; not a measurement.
{"formula": "Y3Ag5", "space_group": "P-62m", "property": "relaxed structure and formation energy", "method": {"name": "r²SCAN", "program": "our DFT code", "known_error": "On alloys and other crystals with few anions or none in our tests, it missed measured formation enthalpies by 0.05 eV per atom and volumes by 1.5% on average. Its competing phases and elements may have used any of our builds. Put on one zero, their energies agreed within 0.13 meV per atom in nine of ten, but about one magnetic run in fifty ended in another state."}, "notes": ["A learned potential took the relaxation's first steps, and DFT finished it. No distortion of lower symmetry was looked for, except any that an order of spins or orbitals brings, so the crystal may be unstable against one.", "The hull is built from a list of measured and predicted phases of these elements, in the same method. Most of those were relaxed by a learned potential and then loosely by DFT, which in a few left the potential's cell as it was.", "In our tests the cohesive energies of 22 transition metals missed by 0.4 eV per atom on average, and a compound carries its elements' errors in proportion.", "The states at the Fermi level are averaged over about 0.1 eV.", "A label such as Ag1 counts that element's sites, in the structure's order.", "The formation energy is relative to hcp Y (ferromagnetic in r²SCAN, unlike the real metal; the moments lower that metal by about 40 meV per Y atom) and fcc Ag.", "Our list of phases has no other structure of this formula, so none was compared."], "values": {"formation_energy_eV_per_atom": -0.247, "energy_above_hull_meV_per_atom": 70, "cohesive_energy_eV_per_atom": 3.59, "band_gap_eV": 0.0, "states_at_fermi_level_per_eV_per_atom": 0.58, "unenhanced_sommerfeld_coefficient_mJ_per_K2_per_mol_of_atoms": 1.37, "density_g_per_cm3": 7.33, "volume_Å3_per_atom": 22.82, "magnetic_order": "none", "dimensions_of_bonding": 3, "is_polar": false, "nearest_neighbours_Å": {"Ag–Ag": 2.92, "Y–Ag": 3.0}, "neighbours": {"Y": "10 Ag (4 at 3.00, 4 at 3.14 and 2 at 3.43 Å)", "Ag1": "3 Ag at 2.92 Å and 6 Y at 3.00 Å", "Ag2": "4 Ag (2 at 2.92 and 2 at 2.98 Å) and 6 Y (4 at 3.14 and 2 at 3.43 Å)"}, "shortest_distances_of_other_pairs_Å": {"Y–Y": 3.83}, "lowest_mixture_of_other_formulas": [{"formula": "YAg2", "space_group": "I4/mmm", "share_of_atoms": 0.75, "formation_energy_eV_per_atom": -0.315, "structure_is_from": "the Materials Project"}, {"formula": "YAg", "space_group": "Pm-3m", "share_of_atoms": 0.25, "formation_energy_eV_per_atom": -0.323, "structure_is_from": "the Materials Project"}], "energy_above_that_mixture_meV_per_atom": 70}, "structure": {"cell": {"a": 7.417, "c": 3.832}, "sites": [["Y", "3f", 0.3849, 0, 0], ["Ag", "2d", "1/3", "2/3", 0.5], ["Ag", "3g", 0.7678, 0, 0.5]], "relaxed_in": "r²SCAN", "before_relaxation": {"source": "a calculated one from the Alexandria database", "space_group": "P-62m", "cell": {"a": 7.48, "c": 3.857}, "sites": [["Y", "3f", 0.3847, 0, 0], ["Ag", "2d", "1/3", "2/3", 0.5], ["Ag", "3g", 0.7664, 0, 0.5]]}}, "repeats": [{"of": "relaxation and ground state", "report": ["VASP relaxed Y₃Ag₅ again in r²SCAN, from our DFT code's structure but with its own starting spins, with VASP's own PAW files and energies of the elements. Our DFT code's values are in brackets.", "It has space group P-62m, with a = 7.384 Å (7.417 Å), c = 3.874 Å (3.832 Å), and no atom shifted by more than 0.007 Å within the cell.", "Formation energy: −0.252 eV per atom (−0.247).", "Volume: 22.86 Å³ per atom (22.82).", "Gap: 0.00 eV (0.00)."], "run_times": {"this_calculation": ["The learned potential PET-OMat, finite-difference Hessian to precondition DFT's relaxation, 2 runs (8 atoms): 9 to 11 s each on 4 vCPUs (AMD EPYC)."]}}], "notes_on_the_results": {"notes": ["No lower state came from starting with parallel or opposed spins."]}, "run_times": {"relaxation_and_ground_state": ["The learned potential PET-MAD, first guess at the structure, which DFT may not use (8 atoms): 12 s on 4 vCPUs (AMD EPYC).", "Our DFT code, r²SCAN single point, 11 runs: from 6 s (8 atoms, 250 k-points, light settings) to 40 s (8 atoms, 96 k-points, spin-polarised) on 4 vCPUs, summing to 3.0 min.", "Our DFT code, r²SCAN single point, 3 runs (16 atoms, spin-polarised, light settings): from 21 s (180 k-points) to 36 s (162 k-points) on 16 vCPUs (AMD EPYC), summing to 80 s.", "Our DFT code, r²SCAN relaxation (8 atoms, 250 k-points, 5 steps): 27 s on 4 vCPUs (Intel Xeon).", "Our DFT code, r²SCAN relaxation (8 atoms, 637 k-points, 6 steps): 18 s on 16 vCPUs (AMD EPYC).", "Our DFT code, r²SCAN single point with band energies (8 atoms, 270 k-points, bands at 128 k-points): 26 s on 4 vCPUs (Intel Xeon).", "Together these used 43 vCPU-minutes."]}}